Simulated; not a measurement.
{"formula": "Y(SeO4)F", "space_group": "C2/m", "property": "elastic stiffness", "method": {"name": "r²SCAN, from the stresses under strains of about 1% with the atoms relaxed, at 0 K", "program": "dft", "known_error": "In our tests of r²SCAN on semiconductors and insulators without moments, the bulk modulus was typically 6% from the measured one (167 crystals), and the shear modulus 4%, mostly too high (57)."}, "notes": ["The constants are the independent ones, in Voigt's notation, with x along a and y in the plane of a and b.", "The first three moduli are a polycrystal's, as Hill's means of Reuss's and Voigt's bounds, and they give the sound speeds and the Debye temperature. The hydrostatic bulk modulus is a single crystal's, in the limit of zero pressure. The minimum conductivity is Cahill's estimate of what vibrations alone would carry in the same solid fully disordered, at high temperature, and isn't the crystal's.", "An elastically stable crystal can still have unstable vibrations.", "The remaining notes are on the crystal's structure and ground state.", "The gap in r²SCAN is typically 20 to 30% too narrow, by our tests."], "caution": "Some of these results are doubtful; see the notes after them.", "values": {"bulk_modulus_GPa": 74.9, "shear_modulus_GPa": 30.5, "young_modulus_GPa": 80.6, "poisson_ratio": 0.32, "elastically_stable": true, "elastic_constants_GPa": {"C11": 122, "C12": 27.5, "C13": 53.1, "C22": 183, "C23": 33.6, "C33": 149, "C44": 14.5, "C55": 41.8, "C66": 13.7, "C15": 10.6, "C25": -4.3, "C35": 10.7, "C46": -0.8}, "density_g_per_cm3": 4.04, "hydrostatic_bulk_modulus_GPa": 73.8, "bulk_modulus_bounds_GPa": [73.8, 75.9], "shear_modulus_bounds_GPa": [24.3, 36.7], "universal_anisotropy_index": 2.6, "bulk_over_shear_modulus": 2.46, "young_moduli_along_x_y_z_GPa": [101, 172, 122], "linear_compressibilities_along_x_y_z_per_TPa": [5.79, 3.81, 3.93], "longitudinal_sound_speed_km_per_s": 5.35, "transverse_sound_speed_km_per_s": 2.75, "mean_sound_speed_km_per_s": 3.08, "debye_temperature_K": 374, "minimum_lattice_thermal_conductivity_W_per_m_K": 1.0}, "structure": {"cell": {"a": 9.065, "b": 7.114, "c": 6.657, "beta": 106.1}, "sites": [["Y", "4i", 0.2053, 0, 0.1199], ["Se", "4i", 0.35, 0, 0.7188], ["O", "4i", 0.2392, 0, 0.4824], ["O", "4i", 0.469, 0, 0.2686], ["O", "8j", 0.1922, 0.3228, 0.1438], ["F", "4i", 0.0226, 0, 0.8258]], "relaxed_in": "r²SCAN", "starting_structure": "a calculated one from the Alexandria database"}, "ground_state": {"method": "r²SCAN", "program": "dft", "energy_above_hull_meV_per_atom": 0, "magnetic_order": "none"}, "notes_on_the_results": {"notes": ["The crystal is so anisotropic that its polycrystal's shear modulus, and what follows from that, is only a rough guide."]}, "run_times": {"this_property": ["r²SCAN relaxation in a fixed cell for the elastic constants, 9 runs (14 atoms, 100 k-points): from 7 s (2 steps) to 22 s (7 steps) on 16 vCPUs (AMD EPYC), summing to 2.6 min."]}}